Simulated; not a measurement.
{"formula": "AgGaTe2", "space_group": "I-42d", "property": "point defect", "of": {"defect": "interstitial Ag"}, "method": {"name": "r²SCAN+rVV10 supercell at one k-point, searched from several starting structures in PBEsol, corrected for its size, and set against HSE06's band edges, with the energies of the states that are stable or nearly so from a larger supercell of 96 atoms", "program": "VASP 6.6.1, with our DFT code for the band edges and the permittivity, and pydefect 0.10.1 for the correction", "known_error": "This sort of defect wasn't checked systematically, but donors' levels deeper than 0.1 eV were 0.4 eV from measured ones on average, and anion vacancies' 0.6 eV; formation energies were 0.5 eV off for Schottky and Frenkel pairs, nearly all in halides, and a like calculation of neutral oxygen vacancies was 0.8 eV off; those tests had no larger supercell."}, "notes": ["Charges from +3 to −1 were calculated, in a supercell of 48 atoms whose images lie 11.7 Å apart. There, at one mean-value k-point, away from Γ, VASP relaxed 16 defect structures with PBEsol, and then, with r²SCAN+rVV10, the best at each charge that the defect held. A relaxation stops, often at its first step in the second functional, once it is predicted to gain under 4 meV more in the first or 8 meV in the second, and that gain is counted. One that runs out of steps may have up to 50 meV left. The size correction (after Kumagai and Oba) uses a static permittivity of 11.9 to 12.3 by axis.", "Where Ag has a partly filled d or f shell, its levels are less sure, since r²SCAN misplaces such a shell.", "Only its likeliest places were calculated, so a lower one may have been missed. Only the nearest neighbours are listed, so longer bonds may be left out.", "The remaining notes are on the crystal's structure and ground state.", "r²SCAN+rVV10 puts Cu's and Ag's filled d levels too high, so such a compound's gap is typically 0.6 to 1.1 eV too narrow, and can close.", "With spin–orbit coupling a gap in r²SCAN+rVV10 is usually too narrow, so it needn't be nearer the real one than the gap without."], "caution": "The crystal's structure or ground state is in some doubt; see the notes after the results.", "values": {"host_band_gap_eV": 1.24, "stable_charges": [1, 0], "transition_levels": [{"charges": "+1/0", "above_valence_band_eV": 1.24, "below_conduction_band_eV": 0.01, "kind": "shallow donor"}], "formation_energy_with_fermi_level_at_valence_band_top_eV": {"+1": 0.34, "0": 1.57, "-1": 3.17}, "formation_energy_with_fermi_level_in_mid_gap_eV": 0.96, "growth_for_these_energies": {"favours_the_defect": "most", "chemical_potentials_from_elements_at_0_K_eV": {"Ag": 0.0}, "in_equilibrium_with": ["elemental Ag"]}, "opposite_growth": {"chemical_potentials_from_elements_at_0_K_eV": {"Ag": -0.22}, "in_equilibrium_with": ["solid AgGa₅Te₈ (structure by analogy)", "solid Ga₂Te₅ from the Materials Project"], "adds_to_formation_energy_eV": 0.22}}, "structure": {"cell": {"a": 6.327, "c": 12.049}, "sites": [["Ag", "4a", 0, 0, 0], ["Ga", "4b", 0, 0, 0.5], ["Te", "8d", 0.2685, 0.25, 0.125]], "relaxed_in": "r²SCAN+rVV10", "starting_structure": "a measured one from the Crystallography Open Database"}, "ground_state": {"method": "r²SCAN+rVV10", "program": "our DFT code", "energy_above_hull_meV_per_atom": 0, "magnetic_order": "none"}, "notes_on_the_results": {"notes": ["Aligned by the mean electrostatic potential, HSE06's valence-band top lies 0.27 eV below r²SCAN+rVV10's, and its conduction-band bottom 0.22 eV above r²SCAN+rVV10's, whose gap is 0.76 eV with the supercell's settings. These values leave out spin–orbit coupling, which narrows the ground state's gap by 0.18 eV. Unless it is said below, a deep level stays put while those edges move, so its depth changes by that edge's shift.", "With r²SCAN+rVV10, VASP also relaxed the states that are stable or nearly so in a larger supercell, of 96 atoms whose images lie 14.7 Å apart, and corrected them likewise. That changed their energies by −0.02 eV at +1. The results include those changes, while the structures and any other state's energy are the first cell's. Counting from the valence-band top, the first cell alone gave (+1/0) shallow, under 0.01 eV from the conduction-band bottom by a hydrogen-like model.", "The level (+1/0) is shallow: no deeper state of its electron was found by a search that began in PBEsol, and a hydrogen-like model with a calculated band mass of 0.1 free-electron masses binds it by under 0.01 eV. No negative state was found to be stable in the gap (though the crossing (+1/−1) lies only 0.17 eV inside the conduction band).", "At a charge of +1, it has 2 Ag at 2.75 Å, 2 Ga at 2.84 to 2.88 Å and 6 Te at 3.00 to 3.23 Å.", "At a charge of −1 it or the atoms near it can rearrange, but the best such structure that was found misses being stable by 0.35 eV where it comes nearest: it has 2 Ga at 2.58 to 3.00 Å, 2 Ag at 2.71 to 2.79 Å and 3 Te at 2.88 to 3.00 Å.", "The remaining notes are on the crystal's structure and ground state.", "Learned potentials relaxed some other structures of this formula and put them higher, and DFT didn't calculate them, so one may still be lower."]}, "run_times": {"this_property": ["Our DFT code, r²SCAN single point, 2 runs (8 atoms): 6 s (36 k-points) and 11 s (147 k-points) on 4 vCPUs (AMD EPYC).", "Our DFT code, r²SCAN single point with band energies, 3 runs (8 atoms): from 11 s (5×5×5 k-mesh, bands at 3 k-points) to 21 s (5×5×5 k-mesh, bands at 61 k-points) on 4 vCPUs, summing to 43 s.", "Our DFT code, HSE06 single point with band energies (8 atoms, 75 k-points, bands at 1 k-point): 46 s on 16 vCPUs (Intel Xeon 6975P-C).", "Our DFT code, HSE06 single point (8 atoms, 75 k-points): 53 s on 16 vCPUs (Intel Xeon).", "Our DFT code, r²SCAN DFPT Γ-point phonons, permittivity and Born charges with their ground state (8 atoms, 147 k-points, further k-points of its own for the field's response): 2.3 min on 16 vCPUs (AMD EPYC).", "pydefect, finite-size charge corrections, 19 runs: 2 to 3 s each on 4 vCPUs, summing to 42 s.", "Its runs, timed or not, include those on the perfect crystal, and any on an element, but not those behind its hull of competing phases."]}}